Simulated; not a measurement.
{"material": "amorphous Sb₁₉Ge₁₂Te₆₉", "family": "selector and phase-change alloys", "design": {"base": "Te", "second": "Sb", "second_percent": 19, "third": "Ge", "third_percent": 12, "fourth": null, "fourth_percent": 0}, "nominal_atomic_percent": {"Ge": 12.0, "Sb": 19.0, "Te": 69.0}, "method": "One cell of this glass, which learned potentials quenched from the melt and DFT then relaxed. One cell's values scatter about the glass's. The melts were cooled under a load, which was chosen to bring six trial glasses near their measured densities. So fast a quench leaves more disorder than a real glass has, and the composition may really crystallise or unmix. VASP then calculated the cells in r²SCAN+rVV10 at one k-point, without spin. A cell counts as relaxed if no force is over 0.15 eV/Å. A learned potential proposes how the ions follow a strain or a field, and directions in which it slides are pinned. That can leave one cell's modulus a fifth too high. The moduli are Voigt's averages, an upper bound. Neighbours are counted within 0.4 Å of the sum of their covalent radii but not across four-membered rings, and their means are over the atoms. The mean bond length averages each kind of bond's median. The formation energy is from the elements' crystals and molecules, whose runs had their own cutoff and k-meshes, with no correction. The electrons' responses are plain r²SCAN's. The spectrum is of independent electrons on a finer mesh, with the empty bands raised by HSE06's shift. Tauc's line is fitted where α is 100,000 to 400,000 per cm. The index is at 1550 nm, from that spectrum alone. The index leaves out the defects' absorption, below the Tauc gap or under 0.25 eV in r²SCAN. A nearly gapless cell's index can be a fifth from the others'.", "check_against_measurements": {"summary": "Against measurements on chalcogenide films and glasses, this method's mean error, and its root-mean-square error in a change, were: density 3% low and 4% (32 cases, and 1 with no value); Young's modulus 14% low and 20% (32 cases); index 7% high and 11% (18 cases); dielectric constant κ 4% high and 24% (8 cases, and 2 with no value); Tauc gap 22% low and 29% (27 cases). Over amorphous materials of all sorts, they were 1% high and 2% for 50 bond lengths, and 1% high and 13% for 53 coordination numbers. Between like materials the Tauc gap did no better than predicting no change. There were too few cases to judge dielectric constant κ. No formation energy or thermal conductivity was compared.", "properties": {"density": {"bar": "met", "least_change_taken_as_resolved": "10%"}, "Young's modulus": {"bar": "missed, with an error in a change of 20%, against a bar of 13% and 44% for predicting no change", "least_change_taken_as_resolved": "22%"}, "refractive index": {"bar": "missed, with an error in a change of 11%, against a bar of 3.5% and 22% for predicting no change", "least_change_taken_as_resolved": "13%"}, "mean bond length": {"bar": "missed, with an error in a change of 2.7% among films, against a bar of 2% and 22% for predicting no change", "least_change_taken_as_resolved": "4%"}, "mean coordination number": {"bar": "missed, with an error in a change of 13% (15% among films), against a bar of 10% and 69% for predicting no change", "least_change_taken_as_resolved": "17%"}}, "failed": {"Tauc gap, between like materials": "an error in a change of 29%, against a bar of 9% and 24% for predicting no change"}}, "atoms_in_the_cell": {"Ge": 12, "Sb": 20, "Te": 71}, "density_g_per_cm3": 5.677, "youngs_modulus_gpa": 20.931, "mean_coordination": 2.583, "mean_bond_length_angstrom": 2.813, "formation_energy_ev_per_atom": 0.023, "refractive_index": 4.924, "tauc_gap_ev": 0.526, "bulk_modulus_gpa": 18.225, "shear_modulus_gpa": 7.998, "hse06_gap_between_levels_at_gamma_ev": 0.64, "failures": ["It gave no response to a field. The electrons didn't reach self-consistency."], "structure_from_the_learned_potential": {"cubic_cell_side_angstrom": 15.142, "positions_angstrom": {"Ge": [[10.105, 3.067, 11.073], [11.874, 11.23, 9.214], [8.444, 14.794, 1.8], [9.015, 9.311, 6.147], [8.112, 5.018, 13.736], [6.749, 3.938, 5.922], [2.933, 14.446, 6.308], [4.605, 9.422, 14.893], [8.187, 10.871, 9.578], [2.195, 5.411, 10.204], [5.525, 0.711, 4.079], [4.906, 6.093, 12.925]], "Sb": [[13.075, 8.844, 5.377], [12.169, 4.91, 5.647], [13.577, 4.823, 9.73], [11.381, 13.875, 13.1], [6.282, 3.373, 10.356], [14.934, 8.545, 9.222], [11.881, 13.271, 1.943], [5.072, 13.412, 9.538], [1.63, 1.753, 2.683], [12.118, 4.332, 13.853], [7.241, 11.404, 3.125], [14.532, 5.829, 2.377], [7.277, 7.643, 1.552], [6.796, 11.634, 12.801], [5.878, 7.075, 8.294], [11.115, 0.91, 5.892], [1.025, 12.528, 9.245], [4.942, 13.927, 0.657], [2.17, 1.331, 9.764], [14.113, 10.825, 12.633]], "Te": [[12.051, 6.944, 3.247], [13.764, 3.305, 1.08], [12.03, 1.296, 10.97], [7.773, 12.676, 0.404], [14.114, 13.183, 5.088], [8.548, 2.465, 13.079], [2.789, 7.72, 14.08], [8.683, 2.755, 8.919], [10.693, 0.418, 0.619], [4.99, 8.093, 5.758], [11.348, 3.1, 3.386], [12.544, 6.989, 7.87], [5.841, 4.727, 15.034], [0.93, 3.931, 14.61], [10.982, 5.504, 11.238], [14.861, 4.477, 4.837], [6.897, 14.362, 11.641], [0.922, 9.601, 15.125], [13.323, 6.851, 14.348], [13.801, 0.05, 14.026], [4.984, 0.448, 13.39], [4.899, 9.34, 2.359], [1.388, 10.225, 11.105], [6.953, 8.643, 13.981], [14.082, 10.839, 7.599], [8.926, 13.714, 4.114], [12.116, 13.99, 7.622], [8.795, 3.795, 2.718], [8.852, 7.18, 4.644], [3.435, 3.967, 11.979], [3.4, 7.626, 9.585], [11.519, 11.566, 14.689], [9.825, 5.86, 0.7], [9.326, 8.721, 8.661], [0.988, 7.842, 5.87], [8.102, 12.901, 7.881], [10.026, 14.545, 9.346], [0.152, 6.442, 11.483], [4.715, 1.047, 8.546], [2.477, 4.338, 1.792], [5.709, 4.764, 3.698], [0.676, 0.106, 7.683], [7.088, 6.022, 11.247], [3.365, 1.918, 4.953], [10.857, 8.061, 14.233], [7.399, 1.38, 5.776], [6.325, 1.309, 1.635], [3.333, 6.012, 4.918], [1.006, 8.733, 2.688], [4.811, 13.362, 3.944], [14.537, 13.567, 0.98], [13.066, 0.344, 3.92], [9.565, 11.22, 11.741], [3.149, 11.58, 7.562], [2.516, 0.403, 0.324], [1.631, 13.555, 4.082], [6.792, 10.686, 6.063], [9.276, 9.529, 2.353], [13.776, 10.157, 2.846], [10.94, 10.833, 5.341], [13.284, 12.971, 10.924], [1.913, 10.426, 5.228], [5.722, 10.387, 10.396], [3.91, 11.725, 13.899], [1.139, 3.963, 8.355], [8.827, 5.317, 6.798], [14.122, 3.047, 12.108], [12.635, 2.712, 7.483], [2.76, 13.841, 11.215], [12.618, 9.066, 10.902], [4.946, 4.393, 7.892]]}}, "structure_relaxed_by_dft": {"cubic_cell_side_angstrom": 15.351, "positions_angstrom": {"Ge": [[10.168, 2.952, 11.126], [12.081, 11.266, 9.467], [8.53, 14.865, 1.969], [9.3, 9.277, 6.335], [7.997, 4.856, 13.982], [6.941, 3.947, 6.055], [2.93, 14.778, 6.441], [4.514, 9.655, 15.157], [8.36, 10.959, 9.775], [2.232, 5.457, 10.352], [5.583, 0.657, 4.214], [4.88, 6.166, 13.078]], "Sb": [[13.293, 8.985, 5.149], [12.44, 5.032, 5.322], [13.656, 4.902, 9.715], [11.665, 13.966, 13.275], [6.241, 3.367, 10.438], [15.174, 8.62, 9.056], [11.975, 13.371, 1.888], [5.081, 13.835, 9.914], [1.658, 1.928, 2.633], [12.291, 4.272, 13.918], [7.295, 11.57, 3.276], [14.808, 6.126, 2.123], [7.217, 7.826, 1.549], [6.879, 11.811, 13.029], [6.119, 7.162, 8.374], [11.274, 1.026, 6.056], [1.028, 12.698, 9.37], [4.921, 14.064, 0.708], [2.082, 1.542, 9.805], [14.54, 10.847, 12.698]], "Te": [[12.343, 7.313, 2.919], [13.894, 3.428, 0.933], [12.1, 1.186, 10.985], [7.787, 12.792, 0.566], [14.245, 13.534, 5.041], [8.86, 2.465, 13.36], [2.698, 7.909, 14.385], [8.602, 2.376, 9.144], [10.674, 0.316, 0.696], [5.167, 8.236, 5.944], [11.38, 3.196, 3.248], [12.852, 7.089, 7.895], [5.752, 4.632, 15.222], [0.88, 3.908, 14.676], [11.065, 5.39, 11.089], [15.13, 4.696, 4.562], [6.967, 14.633, 12.015], [0.738, 9.468, 0.248], [13.284, 6.891, 14.293], [13.969, 0.105, 14.201], [4.975, 0.457, 13.797], [4.881, 9.661, 2.392], [1.488, 10.363, 11.121], [6.837, 8.785, 14.232], [14.262, 11.066, 7.758], [9.038, 13.831, 4.308], [12.244, 14.221, 7.611], [8.883, 4.214, 2.673], [9.129, 7.09, 4.883], [3.412, 3.991, 12.182], [3.749, 7.57, 10.019], [11.712, 11.664, 14.907], [9.664, 6.211, 0.316], [9.547, 8.787, 8.902], [1.227, 8.068, 6.257], [8.315, 12.913, 7.973], [10.275, 14.531, 9.533], [0.138, 6.526, 11.477], [4.714, 1.166, 8.698], [2.464, 4.476, 1.583], [5.845, 4.861, 3.89], [0.634, 0.167, 7.791], [7.318, 5.984, 11.664], [3.412, 1.983, 4.899], [10.84, 8.074, 13.775], [7.489, 1.362, 5.888], [6.474, 1.226, 1.799], [3.526, 6.114, 5.146], [1.098, 8.564, 2.945], [4.859, 13.522, 4.238], [14.618, 13.965, 1.083], [13.037, 0.46, 3.911], [9.653, 11.347, 11.973], [3.298, 11.89, 7.779], [2.522, 0.457, 0.347], [1.648, 13.77, 4.267], [7.105, 10.742, 6.296], [9.257, 9.526, 2.558], [14.667, 10.778, 3.365], [11.133, 10.869, 5.366], [13.501, 13.04, 11.144], [1.927, 10.75, 5.621], [5.874, 10.615, 10.649], [3.874, 11.94, 14.088], [1.342, 4.068, 8.345], [9.072, 5.198, 6.983], [14.185, 3.004, 12.164], [13.003, 2.925, 7.268], [2.73, 14.177, 11.383], [12.963, 9.108, 11.031], [5.065, 4.548, 8.012]]}}, "run_times": ["melt and quench on a learned NEP in LAMMPS, and an anneal on PET-MAD-S 1.6, 6 runs (97 to 103 atoms): 830 to 1,887 s each on 4 vCPUs (AMD EPYC).", "r²SCAN+rVV10 relaxation in VASP, 5 runs (97 to 103 atoms): 1,027 to 2,447 s each on 16 vCPUs (AMD EPYC, Intel Xeon).", "r²SCAN response to a field in VASP, with no result, 3 runs: 108 to 10,735 s each on 16 vCPUs (AMD EPYC).", "r²SCAN+rVV10 elastic constants in VASP, 5 runs (97 to 103 atoms): 1,108 to 2,294 s each on 16 vCPUs (AMD EPYC).", "HSE06 levels in VASP, 4 runs (97 to 103 atoms): 157 to 305 s each on 16 vCPUs (AMD EPYC, Intel Xeon).", "r²SCAN optical spectrum in VASP, 4 runs (97 to 103 atoms): 774 to 1,139 s each on 16 vCPUs (AMD EPYC).", "r²SCAN response to a field in VASP (97 atoms): 5,349 s on 16 vCPUs (AMD EPYC).", "r²SCAN+rVV10 force constants in VASP (97 atoms): 579 s on 16 vCPUs (AMD EPYC)."]}